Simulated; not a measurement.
{"material": "AlN with Y on 16.7% of the cation sites, as a (0001) film at -2% biaxial strain", "wanted": "its permittivity, stiffness and piezoelectric constants", "series": ["AlN with 8 X on cation sites, in a cell of 48 formula units, as a film at -2% strain: the element X changes", "AlN with n Y on cation sites, in a cell of 48 formula units, as a film at -2% strain: the number n changes", "AlN with 8 Y on cation sites, in a cell of 48 formula units, as a film: the strain changes", "Wurtzites with 8 Y on cation sites, in a cell of 48 formula units, as a film at -2% strain: the host changes"], "method": "Plane-wave PAW DFT in our DFT code, at 0 K, in a neutral periodic cell of 48 formula units, Al40Y8N48, with a smooth cutoff centred at 570 eV (510 in HSE06). Structures were searched with the learned potential PET-MAD, and relaxed on the forces of r²SCAN+rVV10. The cations are in one fixed quasi-random arrangement. The film is a bulk cell with no surfaces, whose plane is held at this strain from the same composition's stress-free wurtzite phase (positive is tensile). Its height is free. Values in r²SCAN, PBEsol and LDA are each relaxed again in that functional, on its own lattice. Gaps are between the last filled and the first empty level on four k-points that include Γ, after a search for lower electronic states, and HSE06's are on the r²SCAN+rVV10 structures. Optical permittivities and Born charges are by perturbation theory, on k-points that our DFT code refines. The ions' harmonic response, the stiffness and the Berry phases are by finite differences on the k-point (¼, ¼, ¼).", "definitions": "Permittivities are relative and at fixed strain, stiffnesses are at fixed field, and piezoelectric constants are the proper ones. All are those of one domain, with no part from moving walls, hopping defects or a change of phase. Axis 3 is c, from a cation to the anion that it bonds along c, and the tensors are averaged about it. d33f = e33/C33 and e31f = e31 − e33·C13/C33 are a clamped film's, kt² = e33²/(e33² + ε₀·ε33·C33), and the sound speed is the longitudinal one at open circuit. Stiffnesses are the slopes of the stress in the strained state, and C13 is that of σ3. The effective polar frequency is that at which one vibration with all the Born charges' strength would give the ions' part of the permittivity. The shifts are means along axis 3, for a field or a strain along it, and linearity is tested only there. Coordinations are Hoppe's effective ones.", "known_errors": ["Mean errors of r²SCAN+rVV10 against measurements at room temperature, with marks that were set beforehand: undoped wurtzites' stiffness, 5% on 15 values (mark 10%); undoped wurtzites' piezoelectric constants, 17% on 6 values (mark 20%); undoped wurtzites' static permittivity, 8% on 5 values (mark 15%); AlScN's stiffness, 5% on 14 values (mark 10%) and 8% on 6 changes with doping (mark 50%); AlScN's piezoelectric constants e, 10% on 11 values (mark 20%) and 22% on 2 changes with doping (mark 50%); AlScN's piezoelectric constants d, 13% on 7 values (mark 30%); d33 in wurtzite alloys other than AlScN, 57% on 4 values (mark 30%), which misses; their gain in d33, 37% on 6 changes with doping (mark 50%); AlN alloys' coupling, 36% on 7 values (mark 30%) and 65% on 2 changes with doping (mark 50%), which misses; AlN alloys' sound speed, 6% on 5 values (mark 7%) and 20% on 3 changes with doping (mark 50%); AlN alloys' static permittivity, 19% on 8 values (mark 20%); wurtzites' optical permittivity, 12% on 11 values (mark 10%) and 37% on 5 changes with doping (mark 50%), which misses.", "For AlN and its alloys alone, the sizes were off by these amounts: static permittivity −35 to +15% (9 values); constants e −13 to +24% (14 values); constants d −22 to +28% (9 values); coupling −4 to +94% (7 values); stiffness −16 to +14% (19 values); optical permittivity −6 to −3% (3 values).", "Most alloys' measured values are films' or resonators', and laboratories differ by up to about half, so that error may not all be the method's. Strained films, GaN's piezoelectric constants and hosts other than AlN, GaN and ZnO weren't checked against measurements.", "Against denser k-meshes, in three alloys, the semilocal permittivities, stiffnesses and e33 moved by 0.2% at most, and the shears' e by under 2%.", "In 8 polar cells VASP, along our DFT code's patterns of shifts, differed on average by 12.6% in the ions' part of ε33, 1.2% in e33 and 0.3% in C33.", "In 12 nitride alloys, the standard deviation between two or three quasi-random arrangements was 0 to 8% in e33, 1 to 12% in d33f and 0 to 5% in ε33."], "phases": {"wurtzite": {"static_permittivity_33": {"r²SCAN+rVV10": 10.79, "r²SCAN": 10.84, "PBEsol": 11.44, "LDA": 11.18}, "static_permittivity_11": {"r²SCAN+rVV10": 8.98, "r²SCAN": 8.99, "PBEsol": 9.53, "LDA": 9.36}, "optical_permittivity_33": {"r²SCAN+rVV10": 4.87, "r²SCAN": 4.85, "PBEsol": 5.32, "LDA": 5.24}, "optical_permittivity_11": {"r²SCAN+rVV10": 4.7, "r²SCAN": 4.68, "PBEsol": 5.13, "LDA": 5.07}, "e33_C_per_m2": {"r²SCAN+rVV10": 1.37, "r²SCAN": 1.33, "PBEsol": 1.44, "LDA": 1.51}, "e31_C_per_m2": {"r²SCAN+rVV10": -0.82, "r²SCAN": -0.8, "PBEsol": -0.84, "LDA": -0.87}, "e15_C_per_m2": {"r²SCAN+rVV10": -0.57, "r²SCAN": -0.55, "PBEsol": -0.58, "LDA": -0.61}, "d33f_pm_per_V": {"r²SCAN+rVV10": 4.15, "r²SCAN": 4.03, "PBEsol": 4.72, "LDA": 4.73}, "e31f_C_per_m2": {"r²SCAN+rVV10": -1.34, "r²SCAN": -1.3, "PBEsol": -1.42, "LDA": -1.49}, "thickness_coupling_kt2_percent": {"r²SCAN+rVV10": 5.6, "r²SCAN": 5.3, "PBEsol": 6.3, "LDA": 6.7}, "C33_GPa": {"r²SCAN+rVV10": 330, "r²SCAN": 329, "PBEsol": 305, "LDA": 319}, "C11_GPa": {"r²SCAN+rVV10": 338, "r²SCAN": 338, "PBEsol": 316, "LDA": 329}, "C12_GPa": {"r²SCAN+rVV10": 159, "r²SCAN": 157, "PBEsol": 153, "LDA": 161}, "C13_GPa": {"r²SCAN+rVV10": 125, "r²SCAN": 123, "PBEsol": 123, "LDA": 131}, "C44_GPa": {"r²SCAN+rVV10": 84, "r²SCAN": 85, "PBEsol": 77, "LDA": 80}, "sound_speed_along_c_km_per_s": {"r²SCAN+rVV10": 9.56, "r²SCAN": 9.55, "PBEsol": 9.26, "LDA": 9.37}, "gap_eV": {"r²SCAN+rVV10": 3.93, "r²SCAN": 3.96, "PBEsol": 3.3, "LDA": 3.49, "HSE06": 4.7}, "lattice_constants_A": {"r²SCAN+rVV10": [3.159, 5.156], "r²SCAN": [3.164, 5.164], "PBEsol": [3.166, 5.159], "LDA": [3.142, 5.118]}, "what_explains_them_in_r²SCAN+rVV10": {"c_over_a": 1.632, "mean_u": 0.3793, "least_and_most_buckling_of_a_column_A": [0.26, 0.75], "volume_per_cation_site_A3": 22.29, "density_g_per_cm3": 3.823, "by_element": {"Al": {"coordination": 4.0, "bond_A": 1.891, "bader_charge_e": 2.49, "born_charge_11_33_e": [2.56, 2.68], "shift_against_N_pm_per_MV_per_cm": 0.22, "shift_against_N_pm_per_percent_of_strain": 0.67}, "Y": {"coordination": 4.0, "bond_A": 2.189, "bader_charge_e": 1.96, "born_charge_11_33_e": [3.27, 3.38], "shift_against_N_pm_per_MV_per_cm": 0.39, "shift_against_N_pm_per_percent_of_strain": 2.36}, "N": {"coordination": 3.7, "bond_A": 1.907, "bader_charge_e": -2.4, "born_charge_11_33_e": [-2.68, -2.8]}}, "mean_stress_in_the_plane_GPa": -7.6, "effective_polar_frequency_11_33_per_cm": [618, 548], "ions'_part_of_the_permittivity_33": {"linear": 5.92, "between fields of ±1 MV/cm": 5.91}, "with_the_ions_clamped": {"e33_C_per_m2": -0.61, "C33_GPa": 438}, "ions'_part_of_e33_C_per_m2": {"linear": 1.98, "between strains of ±0.5%": 1.98}}}}, "changes": {"from": "AlN with Y on 16.7% of the cation sites, as a (0001) film at 0% biaxial strain", "the wurtzite phase's static permittivity along c": {"r²SCAN+rVV10": -0.56, "r²SCAN": -0.56, "PBEsol": -0.68, "LDA": -0.65, "methods_agree_on_the_sign": "yes"}, "the wurtzite phase's e33, in C/m²": {"r²SCAN+rVV10": -0.42, "r²SCAN": -0.41, "PBEsol": -0.47, "LDA": -0.47, "methods_agree_on_the_sign": "yes"}, "the wurtzite phase's d33 with its plane clamped, in pm/V": {"r²SCAN+rVV10": -2.0, "r²SCAN": -1.95, "PBEsol": -2.46, "LDA": -2.4, "methods_agree_on_the_sign": "yes"}, "the wurtzite phase's thickness coupling kt², in %": {"r²SCAN+rVV10": -4.3, "r²SCAN": -4.0, "PBEsol": -5.0, "LDA": -5.2, "methods_agree_on_the_sign": "yes"}, "the wurtzite phase's C33, in GPa": {"r²SCAN+rVV10": 39, "r²SCAN": 38, "PBEsol": 40, "LDA": 41, "methods_agree_on_the_sign": "yes"}}, "r²SCAN+rVV10_structure_of_the_wurtzite_phase": {"cell_A": [[9.478, 0.0, 0.0], [0.0, 10.945, 0.0], [0.0, 0.0, 10.313]], "fractional_positions": {"Al": "0.0026 0.0004 0.9981; 0.1617 0.2473 0.9967; 0.9965 0.1617 0.2449; 0.1621 0.4086 0.2439; 0.9924 0.9996 0.4988; 0.1528 0.2515 0.4947; 0.9961 0.1657 0.7481; 0.1617 0.4080 0.7533; 0.0085 0.5045 0.9937; 0.1582 0.7552 0.0041; 0.0038 0.6759 0.2468; 0.1580 0.9262 0.2459; 0.9942 0.5008 0.5085; 0.1528 0.7574 0.5003; 0.9951 0.6684 0.7495; 0.1546 0.9207 0.7543; 0.3281 0.9993 0.9993; 0.4985 0.2521 0.0068; 0.3285 0.1754 0.2431; 0.5107 0.4015 0.2469; 0.5070 0.2450 0.4907; 0.3273 0.1580 0.7522; 0.3292 0.4904 0.0158; 0.4982 0.7524 0.9984; 0.5027 0.9273 0.2542; 0.5087 0.7544 0.5127; 0.5002 0.9193 0.7516; 0.8326 0.2536 0.9907; 0.6713 0.1605 0.2560; 0.6749 0.9960 0.4998; 0.8329 0.2485 0.5075; 0.6672 0.1611 0.7403; 0.8410 0.4188 0.7515; 0.6672 0.5017 0.0001; 0.8437 0.7504 0.9941; 0.8419 0.9195 0.2546; 0.6762 0.5000 0.5139; 0.8352 0.7486 0.5089; 0.6754 0.6723 0.7528; 0.8400 0.9147 0.7456", "Y": "0.3310 0.0070 0.4955; 0.5084 0.3964 0.7563; 0.3281 0.6722 0.2391; 0.3303 0.4882 0.4814; 0.3248 0.6706 0.7537; 0.6698 0.0041 0.9987; 0.8479 0.4124 0.2535; 0.6700 0.6764 0.2529", "N": "0.9974 0.0043 0.1834; 0.1567 0.2465 0.1812; 0.9926 0.1631 0.4351; 0.1274 0.4067 0.4235; 0.9969 0.0053 0.6846; 0.1621 0.2442 0.6859; 0.9973 0.1654 0.9336; 0.1672 0.4115 0.9395; 0.0289 0.5187 0.1746; 0.1468 0.7712 0.1823; 0.9952 0.6631 0.4365; 0.1419 0.9137 0.4272; 0.0055 0.5013 0.6945; 0.1379 0.7655 0.6820; 0.0050 0.6662 0.9325; 0.1646 0.9181 0.9406; 0.3307 0.0069 0.1957; 0.5063 0.2370 0.1893; 0.3276 0.2000 0.4240; 0.5353 0.4054 0.4341; 0.3254 0.9928 0.7084; 0.4936 0.2129 0.6691; 0.3327 0.1683 0.9410; 0.4963 0.4183 0.9658; 0.3371 0.4700 0.2048; 0.5012 0.7801 0.1732; 0.3318 0.6904 0.4641; 0.5208 0.9094 0.4362; 0.3194 0.4830 0.6912; 0.5201 0.7602 0.6933; 0.3275 0.6605 0.9786; 0.4801 0.9097 0.9315; 0.6732 0.9985 0.2120; 0.8303 0.2280 0.1740; 0.6736 0.1618 0.4415; 0.8341 0.4144 0.4679; 0.6722 0.9962 0.6928; 0.8320 0.2507 0.6922; 0.6602 0.1937 0.9204; 0.8390 0.4213 0.9423; 0.6572 0.4924 0.1790; 0.8543 0.7641 0.1769; 0.6690 0.6639 0.4662; 0.8352 0.9107 0.4423; 0.6853 0.5099 0.6971; 0.8364 0.7515 0.6917; 0.6691 0.6700 0.9433; 0.8554 0.9086 0.9269"}}, "run_times": ["one phase's search with PET-MAD, and its r²SCAN+rVV10 relaxations in our DFT code (96 atoms): 133 s on 4 vCPUs (AMD EPYC).", "one phase's search with PET-MAD, and its r²SCAN+rVV10 relaxations in our DFT code (96 atoms): 184 s on 8 vCPUs (AMD EPYC).", "one phase's r²SCAN+rVV10 relaxations in our DFT code as a clamped film, with starts and steps from PET-MAD (96 atoms): 93 s on 8 vCPUs (AMD EPYC).", "r²SCAN+rVV10 relaxations and responses to fields and strains, for 1 phase, in our DFT code (96 atoms): 1,015 s on 16 vCPUs (Intel Xeon).", "the phases relaxed again in r²SCAN, in our DFT code, with steps from PET-MAD (96 atoms): 48 s on 8 vCPUs (AMD EPYC).", "r²SCAN relaxations and responses to fields and strains, for 1 phase, in our DFT code (96 atoms): 571 s on 16 vCPUs (Intel Xeon 6975P-C).", "the phases relaxed again in PBEsol, in our DFT code, with steps from PET-MAD (96 atoms): 88 s on 8 vCPUs (AMD EPYC 9755).", "PBEsol relaxations and responses to fields and strains, for 1 phase, in our DFT code (96 atoms): 370 s on 16 vCPUs (Intel Xeon).", "the phases relaxed again in LDA, in our DFT code, with steps from PET-MAD (96 atoms): 94 s on 8 vCPUs (Intel Xeon).", "LDA relaxations and responses to fields and strains, for 1 phase, in our DFT code (96 atoms): 203 s on 16 vCPUs (AMD EPYC).", "HSE06 single points in our DFT code, with a search for lower electronic states (96 atoms): 138 s on 16 vCPUs (Intel Xeon)."]}